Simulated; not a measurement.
{"step": "NH3* → NH2* + H*", "covered_by": "hfac*, 3 in the cell, or 1.7 a nm²", "abbreviations": {"hfac": "hexafluoroacetylacetonate, C5HO2F6"}, "face": "Rh(211)", "about": "Part of a network of reactions for the thermal atomic layer deposition of Rh on itself. The slab was cut from the crystal at rev-vdW-DF2's lattice (a = 3.811 Å), and is 8.4 Å thick, with its lowest 50% of atoms held. It has (111) terraces three atoms wide, between (100) steps. In rev-vdW-DF2's tests of this slab with Cl, CO and an adatom, a finer k-mesh than the energies' moved an energy of adsorption by up to 0.02 eV (1.3%), a wider cell (where the site was the same) by 0.006 eV (0.4%), and more held layers by 0.03 eV (1.7%), where the percentages are of those energies' mean size. The clean slab has no moment in rev-vdW-DF2, but r²SCAN+rVV10 has a magnetic state that is 2 meV an atom lower, which isn't used.", "method": "Plane-wave PAW DFT in our DFT code. rev-vdW-DF2 made the structures and vibrations, from starts that learned potentials proposed, and r²SCAN+rVV10, optB88-vdW and RPBE are single points on those structures. optB88-vdW is close kin to rev-vdW-DF2, so their agreement shows little. RPBE has no dispersion, so it binds large fragments too weakly, to the slab and to each other. A star marks what is adsorbed. Energies are electronic, with no zero-point energy unless they say so. PET-MAD ran with D3 dispersion. The slab is Rh120, with its lowest 60 atoms held, in a cell of 1.78 nm² by 27.5 Å, with a dipole correction. Its k-mesh is 2×2 shifted for structures and 2×2 shifted for energies, which are extrapolated from a Gaussian smearing of 0.2 eV. Each energy had a search for lower electronic states. rev-vdW-DF2's also tested for a magnet, and the other methods have spin only where it found one. In a bond or a structure the slab's atoms are marked (s) and the layer's (l), and z is from the slab's highest atom under the layer alone. Atoms count as bonded within 1.22 times the sum of their covalent radii plus 0.1 Å, and hollows of different stacking aren't told apart. Wavenumbers are with the slab held still, so by the reduced mass the stretch of a bond to one of its atoms is too low, by up to about half where that atom is much the lighter. The layer is held still too, so the stretch of a heavy atom's bond to one of its light atoms can be several times too low. The layer's copies are spectators, and whatever the equation names is added to them. Every structure has that same count, which stay whole on the slab but are arranged anew, and its energy is taken against the layer alone, as its own search arranged it, which needn't be the lowest way. What is added can squeeze the spectators into the rest of a small cell, which can cost more than on a wide face at this coverage. Only a metal atom that is added, bare or in a complex, may bond to spectators, and not if one of its ligands is their like. Any other bond to one counts as another species, and so as another step. Whether such a layer would form, or last at a process's temperature, isn't tested here. Each reactant and product is at its lowest found, in a cell of its own with the whole layer.", "the_layer_alone_in_rev-vdW-DF2": {"copies_by_their_bonds": {"C to 1 Rh (×2); O to 1 Rh (×2)": 3}}, "search": "The learned potential PET-MAD began 18 scans and 40 guesses with the bonds half made, tried tops in 112 further arrangements of the spectators, and refined the lowest. DFT tried 3 of its lowest paths, and a lower one may exist. Moves between sites, of the spectators too, are taken to be faster than the step.", "known_errors": ["Against 15 barriers of small molecules on Ru, Rh, Ir and NiAl, derived from measurements (three are those of functionals that match molecular beams, one of them RPBE), the mean absolute error was 0.41 eV (46% of the mean size) in rev-vdW-DF2, 0.50 (55%) in r²SCAN+rVV10, 0.35 (39%) in optB88-vdW and 0.16 (18%) in RPBE. On average rev-vdW-DF2 put the 7 from the gas 0.56 eV (77%) too low, the 5 splittings on the surface 0.29 eV (31%) too low and the 3 recombinations 0.28 eV (22%) too high. In rev-vdW-DF2, 29 differences between them of over 0.2 eV (0.87 on average) were 58% off, and 86% had the right sign. So rev-vdW-DF2 missed our pass mark (0.2 eV and 25%, with differences under 50% off and 85% right in sign). RPBE met it. Trends between faces are barely tested. No measured case had a halogen, a precursor or a large ligand, or was on Mo or a silicide.", "That check is of clean faces. Among spectators only two values were checked, water's binding among O on Ru and CO's barrier to burning among O on Rh (with 0.44 of a layer, against the measured 0.5), and the mean absolute error was 0.18 eV (20% of the mean size) in rev-vdW-DF2, 0.33 (37%) in r²SCAN+rVV10, 0.18 (21%) in optB88-vdW and 0.27 (30%) in RPBE. These are too few for a pass.", "A lower arrangement may exist. A fragment that is no step's reactant has seldom had such a start.", "Of 161 random states and tops on covered faces, a search twice as long from another seed found one lower by over 0.1 eV for 29 (18%), by 1.12 eV at most, and only a higher one for 25. It found one for 1 of the 2 that had none.", "In 14 random cases with no spin in the narrower cells, VASP's r²SCAN+rVV10 gave the saddles' heights over their two ends within 0.008 eV of this program's on average (1.0% of their mean size), and 0.04 eV at worst."], "outcome": "The top is a saddle that was converged on DFT's forces, with a negative curvature along its mode. DFT relaxations from its two sides gave the structures before and after it. Those could stop at 0.05 eV/Å, so either may be a shelf and no true minimum.", "top_above_the_reactants_eV": {"covered": {"rev-vdW-DF2": 1.16, "r²SCAN+rVV10": 1.2, "optB88-vdW": 1.24, "RPBE": 1.2, "range": "0.08 eV, 7% of their mean size (0.08 eV without RPBE)"}, "clean": {"rev-vdW-DF2": 0.86, "r²SCAN+rVV10": 0.86, "optB88-vdW": 0.91, "RPBE": 0.97}}, "top_above_the_free_molecule_eV": {"covered": {"rev-vdW-DF2": -0.48, "r²SCAN+rVV10": -0.57, "optB88-vdW": -0.45, "RPBE": 0.18, "range": "0.75 eV, 179% of their mean size (0.12 eV without RPBE)", "signs": "differ, but only by RPBE's"}, "clean": {"rev-vdW-DF2": -0.34, "r²SCAN+rVV10": -0.47, "optB88-vdW": -0.29, "RPBE": 0.26}}, "top_above_the_products_eV": {"covered": {"rev-vdW-DF2": 1.14, "r²SCAN+rVV10": 1.2, "optB88-vdW": 1.15, "RPBE": 1.19, "range": "0.06 eV, 5% of their mean size (0.06 eV without RPBE)"}, "clean": {"rev-vdW-DF2": 1.21, "r²SCAN+rVV10": 1.29, "optB88-vdW": 1.23, "RPBE": 1.21}}, "reaction_energy_eV": {"covered": {"rev-vdW-DF2": 0.02, "r²SCAN+rVV10": 0.0, "optB88-vdW": 0.09, "RPBE": 0.01, "range": "0.09 eV, of values near zero (0.09 eV without RPBE)", "signs": "too near zero to tell"}, "clean": {"rev-vdW-DF2": -0.35, "r²SCAN+rVV10": -0.43, "optB88-vdW": -0.32, "RPBE": -0.24}}, "rise_of_the_top_from_the_clean_face_eV": {"rev-vdW-DF2": -0.13, "r²SCAN+rVV10": -0.11, "optB88-vdW": -0.16, "RPBE": -0.08, "range": "0.08 eV, 67% of their mean size (0.05 eV without RPBE)", "signs": "agree"}, "rates": {"about": "By transition-state theory, at kT/h over the highest in free energy of the top and the two sides, with no tunnelling, diffusion or count of equivalent paths. Where two fragments meet, a constant is per site, and is to be multiplied by both coverages. The adsorbate's atoms vibrate harmonically on a rigid slab, with imaginary modes and those under 50 cm⁻¹ raised to that, which understates the entropy of what is loosely bound. They leave out the layer's own vibrations and the entropy of its arrangements.", "°C": [200, 300, 400], "forward": {"rev-vdW-DF2_zero_point_change_to_the_top_eV": -0.18, "rev-vdW-DF2_prefactor_over_the_top_at_300_°C_per_s": "3.0e+12", "log10_rate_constant_per_s": {"rev-vdW-DF2": [1.9, 3.8, 5.1], "r²SCAN+rVV10": [1.5, 3.5, 4.9], "optB88-vdW": [1.1, 3.2, 4.6], "RPBE": [1.5, 3.5, 4.9], "range": [0.8, 0.6, 0.5], "range_without_RPBE": [0.8, 0.6, 0.5]}}, "backward": {"rev-vdW-DF2_zero_point_change_to_the_top_eV": -0.01, "rev-vdW-DF2_prefactor_over_the_top_at_300_°C_per_s": "1.0e+13", "log10_rate_constant_per_s": {"rev-vdW-DF2": [0.9, 3.1, 4.6], "r²SCAN+rVV10": [0.3, 2.5, 4.1], "optB88-vdW": [0.9, 3.0, 4.5], "RPBE": [0.4, 2.6, 4.2], "range": [0.6, 0.6, 0.5], "range_without_RPBE": [0.6, 0.6, 0.5]}}, "from_the_gas": {"about": "Of an ideal gas that is trapped at every collision, and then either leaves or takes this step, on 15 sites a nm². It assumes a free way to where the path begins, which may be a ready hole in the layer, so the real chance may be orders of magnitude lower.", "collisions_per_site_and_s_at_10_Pa": [20000.0, 18000.0, 16000.0], "log10_chance_per_collision_if_the_way_in_is_free": {"rev-vdW-DF2": [0.0, 0.0, 0.0], "r²SCAN+rVV10": [0.0, 0.0, 0.0], "optB88-vdW": [0.0, 0.0, -0.1], "RPBE": [-4.5, -4.2, -4.0], "range": [4.5, 4.2, 4.0], "range_without_RPBE": [0.0, 0.0, 0.1]}}}, "in_rev-vdW-DF2": {"apart": {"NH3*": "N to 1 Rh", "H*": "H to 2 Rh", "NH2*": "N to 2 Rh"}, "along_the_path": {"before": {"eV_against_the_top_on_the_structures_mesh": -1.16, "parting_N1–H4_Å": 1.02, "bonded": "N to 1 Rh"}, "top": {"eV_against_the_top_on_the_structures_mesh": 0.0, "parting_N1–H4_Å": 1.45, "bonded": "N to 2 Rh; H to 1 Rh"}, "after": {"eV_against_the_top_on_the_structures_mesh": -1.0, "parting_N1–H4_Å": 2.87, "bonded": "N to 2 Rh; H to 2 Rh"}}, "at_the_top": {"bonds_to_the_slab_Å": {"N1–Rh(s)": [2.12, 2.15], "H4–Rh(s)": [1.64]}, "own_bonds_Å": {"N1–H2": 1.03, "N1–H3": 1.03}, "bader_charge_e": 0.02, "bader_charges_e": {"N1": -0.95, "H2": 0.42, "H3": 0.4, "H4": 0.15}, "work_function_eV": {"the_layer_alone": 5.8, "with_it": 5.55}, "wavenumbers_cm-1": "1094i 113 273 299 457 618 941 1009 1492 1788 3335 3424", "to_the_nearest_spectators_Å": ["H2–F(l) 2.21", "H4–O(l) 3.29", "H3–F(l) 3.68"], "structure_Å": "N1 0.00 0.00 1.58; H2 0.91 0.03 2.06; H3 -0.73 -0.24 2.26; H4 -0.17 1.44 1.58; Rh(s) -0.48 1.35 -0.02; Rh(s) 0.04 -1.33 -0.06; F(l) 2.87 0.68 2.85; O(l) -0.60 4.69 1.82; F(l) -3.21 -2.95 1.94"}}, "notes": ["Some of the clean face's values are from a cell of another width."], "doubts": ["The barrier to getting through the layer from the gas has no estimate here, and may be what limits this step."], "run_times": ["a search for a fragment's layers with the learned potential PET-MAD (218 atoms): 7,872 s on 16 vCPUs (AMD EPYC).", "anneals by molecular dynamics, and relaxations with a learned potential, and not DFT (162 atoms): 142 s on one shared H100.", "relaxations with a learned potential, and not DFT (162 atoms): 3 s on one shared H100.", "rev-vdW-DF2 relaxation of a slab in our DFT code, 5 runs (162 atoms): 321 to 932 s each on 16 vCPUs (AMD EPYC, Intel Xeon).", "rev-vdW-DF2 single point on a slab in our DFT code, with a search for lower electronic states, 3 runs (162 to 166 atoms): 86 to 880 s each on 16 vCPUs (AMD EPYC, Intel Xeon).", "a search for a fragment's poses with the learned potential PET-MAD (124 atoms): 209 s on 16 vCPUs (Intel Xeon).", "a search for a step's saddles with the learned potential PET-MAD, 2 runs (124 to 166 atoms): 1,199 to 3,490 s each on 16 vCPUs (AMD EPYC).", "a search for a fragment's poses among spectators with the learned potential PET-MAD (166 atoms): 700 s on 16 vCPUs (AMD EPYC).", "rev-vdW-DF2 search for a saddle and its ends in our DFT code, with the learned potential PET-MAD choosing the steps (166 atoms): 6,071 s on 16 vCPUs (Intel Xeon).", "r²SCAN+rVV10 single point on a slab in our DFT code, with a search for lower electronic states, 2 runs (162 to 166 atoms): 447 to 538 s each on 16 vCPUs (AMD EPYC).", "optB88-vdW single point on a slab in our DFT code, with a search for lower electronic states, 2 runs (162 to 166 atoms): 121 to 151 s each on 16 vCPUs (AMD EPYC).", "RPBE single point on a slab in our DFT code, with a search for lower electronic states, 2 runs (162 to 166 atoms): 92 to 105 s each on 16 vCPUs (AMD EPYC).", "rev-vdW-DF2 force constants of an adsorbate by finite differences in our DFT code (166 atoms): 4,049 s on 16 vCPUs (Intel Xeon)."]}